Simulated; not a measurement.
{"formula": "Sr2La2CuMnO8", "space_group": "C2/m", "property": "electric field gradients and quadrupole couplings", "method": {"name": "r²SCAN+U (U = 3 eV on Cu and 1.7 eV on Mn)", "program": "dft", "known_error": "In our tests on 74 crystals, none a known magnet or with a U, 83 quadrupole couplings lay typically 10% from the measured ones, but small ones can be far off, and in four salts with nearly degenerate d orbitals Fe's Mössbauer splittings were mostly 1.6 to 3 times too large."}, "notes": ["The gradients are for atoms at rest. Vzz is the tensor's principal value of largest size. A coupling is the size of eQVzz/h, for the isotope's tabulated quadrupole moment Q (Stone, IAEA, INDC(NDS)-0833, 2021). A site's number counts its element's sites in the structure's order.", "The gradients are those of the magnetic state, whose order, uneven filling of the orbitals or slight distortion can give a site a gradient or an asymmetry that the structure's symmetry forbids. Where it makes a site's atoms differ, the largest is given. An NQR line leaves out the hyperfine field of that order, which would split it.", "The remaining notes are on the crystal's structure and ground state.", "In our tests on ten oxides and oxychlorides of divalent Cu, the gap in r²SCAN with a U missed measured ones by 0.4 eV on average, and was from 1.0 too narrow to 0.4 too wide.", "r²SCAN+U can choose the wrong magnetic order, or give one to a crystal that really has none.", "Where Cu is beyond divalent, the gap and the moments can be false: r²SCAN with a U gave both to LaCuO₃, whose films are paramagnetic metals (Wang et al., arXiv:2504.07369, 2025)."], "caution": "The crystal's structure or ground state is in some doubt; see the notes after the results.", "values": {"sites": {"Sr1": {"Vzz_1e21_V_per_m2": -1.71, "asymmetry": 0.35, "isotope": "87Sr", "quadrupole_coupling_size_MHz": 12.6, "highest_NQR_line_MHz": 2.07}, "Sr2": {"Vzz_1e21_V_per_m2": -1.21, "asymmetry": 0.08, "isotope": "87Sr", "quadrupole_coupling_size_MHz": 8.95, "highest_NQR_line_MHz": 1.49}, "La1": {"Vzz_1e21_V_per_m2": -16.5, "asymmetry": 0.11, "isotope": "139La", "quadrupole_coupling_size_MHz": 82.4, "highest_NQR_line_MHz": 17.6}, "La2": {"Vzz_1e21_V_per_m2": -16.1, "asymmetry": 0.03, "isotope": "139La", "quadrupole_coupling_size_MHz": 80.3, "highest_NQR_line_MHz": 17.2}, "Cu": {"Vzz_1e21_V_per_m2": -15.5, "asymmetry": 0.26, "Vzz_axis": "at 88° to its shortest bond (to O)", "isotope": "63Cu", "quadrupole_coupling_size_MHz": 82.5, "highest_NQR_line_MHz": 41.7}, "Mn": {"Vzz_1e21_V_per_m2": -3.06, "asymmetry": 0.49, "isotope": "55Mn", "quadrupole_coupling_size_MHz": 24.5, "highest_NQR_line_MHz": 7.04}, "O1": {"Vzz_1e21_V_per_m2": 9.25, "asymmetry": 0.06, "isotope": "17O", "quadrupole_coupling_size_MHz": 5.73, "highest_NQR_line_MHz": 1.72}, "O2": {"Vzz_1e21_V_per_m2": 8.0, "asymmetry": 0.28, "isotope": "17O", "quadrupole_coupling_size_MHz": 4.95, "highest_NQR_line_MHz": 1.46}, "O3": {"Vzz_1e21_V_per_m2": 10.1, "asymmetry": 0.09, "isotope": "17O", "quadrupole_coupling_size_MHz": 6.26, "highest_NQR_line_MHz": 1.87}, "O4": {"Vzz_1e21_V_per_m2": 6.13, "asymmetry": 0.01, "isotope": "17O", "quadrupole_coupling_size_MHz": 3.79, "highest_NQR_line_MHz": 1.14}, "O5": {"Vzz_1e21_V_per_m2": 7.53, "asymmetry": 0.0, "isotope": "17O", "quadrupole_coupling_size_MHz": 4.66, "highest_NQR_line_MHz": 1.4}, "O6": {"Vzz_1e21_V_per_m2": -2.24, "asymmetry": 0.03, "isotope": "17O", "quadrupole_coupling_size_MHz": 1.39, "highest_NQR_line_MHz": 0.417}, "O7": {"Vzz_1e21_V_per_m2": -1.93, "asymmetry": 0.16, "isotope": "17O", "quadrupole_coupling_size_MHz": 1.19, "highest_NQR_line_MHz": 0.356}, "O8": {"Vzz_1e21_V_per_m2": 10.7, "asymmetry": 0.1, "isotope": "17O", "quadrupole_coupling_size_MHz": 6.64, "highest_NQR_line_MHz": 1.99}, "O9": {"Vzz_1e21_V_per_m2": 8.45, "asymmetry": 0.26, "isotope": "17O", "quadrupole_coupling_size_MHz": 5.23, "highest_NQR_line_MHz": 1.55}}}, "structure": {"cell": {"a": 13.447, "b": 3.785, "c": 15.249, "beta": 106.96}, "sites": [["Sr", "4i", 0.3531, 0, 0.2167], ["Sr", "4i", 0.3572, 0, 0.9635], ["La", "4i", 0.3606, 0, 0.4641], ["La", "4i", 0.3648, 0, 0.7113], ["Cu", "4i", 0.0062, 0, 0.6277], ["Mn", "4i", 0.0045, 0, 0.8767], ["O", "2a", 0, 0, 0], ["O", "2c", 0, 0, 0.5], ["O", "4i", 0.0033, 0, 0.7552], ["O", "4i", 0.1516, 0, 0.1683], ["O", "4i", 0.1562, 0, 0.9156], ["O", "4i", 0.1805, 0, 0.4199], ["O", "4i", 0.187, 0, 0.6655], ["O", "4i", 0.501, 0, 0.8755], ["O", "4i", 0.4989, 0, 0.3746]], "relaxed_in": "r²SCAN+U (U = 3 eV on Cu and 1.7 eV on Mn)", "starting_structure": "a calculated one from the Alexandria database"}, "ground_state": {"method": "r²SCAN+U", "program": "dft", "energy_above_hull_meV_per_atom": 7, "magnetic_order": "antiferromagnetic"}, "notes_on_the_results": {"notes": ["By Löwdin's projections, Cu's d orbitals hold 9.30 electrons, and dxy + dx²−y² − (dxz + dyz)/2 − dz² is −0.60, with z along the axis of Vzz. These counts move charge from anions to cations, so they compare only between sites with like neighbours, and to about 0.03 electron. A positive imbalance makes Vzz more positive, but uneven p orbitals, which aren't counted, often outweigh it.", "The remaining notes are on the crystal's structure and ground state.", "The electrons with a U may settle in several states, and this is the lowest that a search found in this cell."]}, "run_times": {"this_property": ["r²SCAN+U single point with electric field gradients (56 atoms, 96 k-points, spin-polarised): 4.6 min on 16 vCPUs (AMD EPYC).", "r²SCAN+U single point (56 atoms, 96 k-points, spin-polarised): 2.1 min on 32 vCPUs (AMD EPYC).", "Together these used 2.3 vCPU-hours."]}}